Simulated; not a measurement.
{"formula": "CoAl", "space_group": "Pm-3m", "property": "the elastic constants, and the bulk, shear and Young's moduli", "method": {"name": "small strains, starting from the crystal as relaxed in PBE", "program": "our DFT code", "run_in": "PBE", "as_run": ["Our DFT code strained the relaxed crystal, in PBE."], "in_general": "The cell is strained slightly along each independent direction, its atoms are relaxed, and the elastic constants are read from the stresses, in the ground state's own method and magnetic order. The moduli are Hill's means for a dense polycrystal at 0 K. They say how a perfect crystal gives at first, and nothing of when it yields or breaks. Our DFT code, VASP or ABINIT gives the forces and stresses, and our own scripts fit the constants to them. Outside our DFT code they also relax the atoms, and they correct VASP's stress for its cutoff."}, "notes": ["Our DFT code strained the relaxed crystal, in PBE."], "structure": {"cell": {"a": 2.852}, "sites": [["Co", "1a", 0, 0, 0], ["Al", "1b", 0.5, 0.5, 0.5]], "relaxed_in": "PBE", "starting_structure": "a calculated one from the Open Quantum Materials Database"}, "values": {"bulk_modulus_in_GPa": 181, "shear_modulus_in_GPa": 119, "Young's_modulus_in_GPa": 292}, "notes_on_the_results": {"notes": ["Elastic constants in GPa (atoms relaxed under strains of about 2%): C₁₁ = 302, C₁₂ = 120, C₄₄ = 142.", "A polycrystal, by Hill's mean: bulk modulus 181 GPa, shear modulus 119 GPa, Young's modulus 292 GPa, Poisson's ratio 0.23."]}, "run_times": {"this_calculation": ["Our DFT code, PBE relaxation in a fixed cell for the elastic constants, 2 runs (2 atoms, 29×29×29 k-mesh, 1 step): 6 to 8 s each on 16 vCPUs (Intel Xeon)."]}}